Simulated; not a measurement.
{"formula": "Y2Ni3CuAl4", "space_group": "P-4m2", "property": "electric field gradients and quadrupole couplings", "method": {"name": "r²SCAN", "program": "our DFT code", "known_error": "In our tests on 74 crystals, 83 quadrupole couplings of various elements lay typically 10% from the measured ones, and within 25% four times in five, though small ones can be far off."}, "notes": ["The gradients are for atoms at rest. Vzz is the tensor's principal value of largest size. A coupling is the size of eQVzz/h, for the isotope's tabulated quadrupole moment Q (Stone, IAEA, INDC(NDS)-0833, 2021). A site's number counts its element's sites in the structure's order."], "caution": "Some of these results are doubtful; see the notes after them.", "structure": {"cell": {"a": 4.121, "c": 9.692}, "sites": [["Y", "2g", 0, 0.5, 0.2468], ["Ni", "1a", 0, 0, 0], ["Ni", "2g", 0, 0.5, 0.631], ["Cu", "1b", 0.5, 0.5, 0], ["Al", "1c", 0.5, 0.5, 0.5], ["Al", "1d", 0, 0, 0.5], ["Al", "2g", 0, 0.5, 0.8736]], "relaxed_in": "r²SCAN", "starting_structure": "a calculated one from the Alexandria database"}, "values": {"sites": {"Y": {"Vzz_1e21_V_per_m2": 3.56, "asymmetry": 0.18}, "Ni1": {"Vzz_1e21_V_per_m2": -0.42, "asymmetry": 0.0, "isotope": "61Ni", "quadrupole_coupling_size_MHz": 1.65, "highest_NQR_line_MHz": 0.826}, "Ni2": {"Vzz_1e21_V_per_m2": 1.64, "asymmetry": 0.19, "isotope": "61Ni", "quadrupole_coupling_size_MHz": 6.44, "highest_NQR_line_MHz": 3.24}, "Cu": {"Vzz_1e21_V_per_m2": 1.61, "asymmetry": 0.0, "Vzz_axis": "along c", "isotope": "63Cu", "quadrupole_coupling_size_MHz": 8.58, "highest_NQR_line_MHz": 4.29}, "Al1": {"Vzz_1e21_V_per_m2": -0.18, "asymmetry": 0.0, "isotope": "27Al", "quadrupole_coupling_size_MHz": 0.626, "highest_NQR_line_MHz": 0.188}, "Al2": {"Vzz_1e21_V_per_m2": -0.21, "asymmetry": 0.0, "isotope": "27Al", "quadrupole_coupling_size_MHz": 0.761, "highest_NQR_line_MHz": 0.228}, "Al3": {"Vzz_1e21_V_per_m2": 0.42, "asymmetry": 0.26, "isotope": "27Al", "quadrupole_coupling_size_MHz": 1.5, "highest_NQR_line_MHz": 0.445}}}, "ground_state": {"method": "r²SCAN", "program": "our DFT code", "energy_above_hull_meV_per_atom": 68, "magnetic_order": "none"}, "notes_on_the_results": {"notes": ["By Löwdin's projections, Cu's d orbitals hold 9.70 electrons, and dxy + dx²−y² − (dxz + dyz)/2 − dz² is 0.00, with z along the axis of Vzz. These counts move charge from anions to cations, so they compare only between sites with like neighbours, and to about 0.03 electron. A positive imbalance makes Vzz more positive, but uneven p orbitals, which aren't counted, often outweigh it.", "The gradient at Ni1 and Ni2 is less sure than the known error says. In our repeats of gradients over 0.3 × 10²¹ V/m² that passed our other checks, our DFT code's and VASP's sizes differed by over a quarter at 17 of 48 sites of Ni and 12 of 44 of Ir, against 4% of all others.", "At Y, Ni1, Ni2, Al1, Al2 and Al3, a coarser mesh of k-points may change the gradient by up to a quarter, or by 0.04 × 10²¹ V/m² where it is small."]}, "run_times": {"this_property": ["Our DFT code, r²SCAN single point with electric field gradients (10 atoms, 2,352 k-points): 24 s on 16 vCPUs (AMD EPYC).", "Our DFT code, r²SCAN single point with electric field gradients (10 atoms, 1,152 k-points): 45 s on 4 vCPUs (AMD EPYC).", "Our DFT code, r²SCAN single point (10 atoms, 576 k-points): 37 s on 4 vCPUs (AMD EPYC).", "Together these used 12 vCPU-minutes."]}}